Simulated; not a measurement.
{"title": "Selective deposition: binding and first reactions of GeCl₄ [germanium tetrachloride] on amorphous Si₂N₂O with 1.7 NH₂, 3.4 OH and 3.4 NH per nm²", "notation": "A star marks what is bound to the surface.", "series": [{"series": "Selective deposition: GeCl₄ [germanium tetrachloride] on each surface", "what_changes": "the surface"}, {"series": "Selective deposition: each precursor on amorphous Si₂N₂O with 1.7 NH₂, 3.4 OH and 3.4 NH per nm²", "what_changes": "the precursor"}], "method": {"slab": "The slab was cut from a glass that learned NEP potentials quenched from the melt, and that r²SCAN+rVV10 relaxed to zero stress. Its lower part is held, and the cut bonds there are capped with H. The learned PET-MAD-S 1.6 annealed both the glass and the slab's top, and r²SCAN+rVV10 then chose among several forms. For this record DFT relaxed all but the 43 held atoms of the slab's 115 (Si₃₅N₃₈H₂₄O₁₈), in a periodic cell of 10.92 by 10.79 Å at 90° (1.18 nm²) that is 30 Å high.", "dft": "Plane-wave PAW DFT, with a cutoff of 540 eV (around which the plane waves fade out), the Γ point alone, Gaussian smearing of 0.01 eV and a dipole correction. Each gas is one molecule in a box, at the same cutoff. Structures were converged on r²SCAN+rVV10's own forces, to 0.03 eV/Å unless a doubt says otherwise, by our optimiser, in which a learned potential only chooses the next point. Each energy is then a single point with a search for lower electronic states, magnetic ones included. The values in HSE06-D3(BJ), optB88-vdW, rev-vdW-DF2 and ωB97M-V are such single points on r²SCAN+rVV10's structures, and not those methods' own minima or saddles.", "search_for_poses": "Poses of the whole molecule were proposed by the learned potential PET-MAD-S 1.6.0 and another learned potential, from 208 starts and by brief heating. DFT relaxed 7 of the lowest. The bound state is the lowest that stayed whole, of those and of the reactions' own starts, and a lower one may exist.", "search_for_reactions": "The sorts of reaction were chosen by rule, from the molecule's groups and the face's sites. Each was searched with the potential PET-MAD (PET-MAD-S 1.6, learned from r²SCAN without spin), with D3(BJ) added, from many docked starts at a few sites of each kind and from the lowest poses, by climbing from half-made bonds and by driving them. A second search with a learned potential proposed further paths. DFT followed the likeliest paths of the likeliest sorts, going by their tops and by how firmly their products are held. A product is its own path's, and a lower one may lie at another site. A saddle has a negative curvature in DFT, and was followed down on both sides. No barrier was searched for between the gas, the bound state and a path's own start, unless its outcome or doubts say so. A lower path, or another reaction altogether, may exist.", "warnings": "The optimiser's points go through the program's interface for dynamics, which can warn of a trajectory's energy whenever the search jumps to an unrelated structure. A real change of electronic state at a given structure shows against its single point, and is then listed as a doubt.", "states": "All of these are r²SCAN+rVV10's, unless a key names another method. An atom's number is its place in the cell, and a bonded neighbour is any atom within about 1.3 times the sum of the covalent radii, which at a saddle can be a mere contact. Energies count from the surface before the step, with any arriving gas far away. An imaginary wavenumber is from DFT's curvature along a direction that the optimiser's model gave, so its size is a lower limit. A slab's gap and edges are those of the whole thin slab at its k-points, surface states and underside included, so they aren't the material's own. Where a molecule has no bound empty level, its LUMO is a state of its box. The dipole is the whole cell's, and is positive where its positive end is on top. Lists of vibrations hold the other atoms still, and so can give a smaller imaginary one. Positions are those of the molecule and the atoms that hold it, with the vacuum along +z."}, "known_errors": ["This method's transition states missed our check against measurements: r²SCAN+rVV10 put 18 of 19, mostly of small molecules on silicon and metals, lower against the gas than experiments do, and was off by 0.38 eV on average (76% of their mean size, or 3.7 decades in a rate at 250 °C), and rev-vdW-DF2 by 0.30 eV (59%). A second check judged r²SCAN+rVV10's mean errors by pass marks that we fixed beforehand. Its measurements are mostly of small molecules, and its desorptions mostly of weakly bound ones, near 200 K. The 55 free-energy barriers to desorption from metals were 22% off, mostly too high, which passes, but is no better than guessing one value for all (rev-vdW-DF2 was 30% off, mostly too low, and misses). Without Au and Ag r²SCAN+rVV10's error is 32%, which would miss. The 31 on bare oxides and graphite were 18% off, which passes (rev-vdW-DF2 was 29% off, and misses). The 20 prefactors of desorption were 1.5 decades off, mostly too high, which only just passes, but is no better than guessing one value for all. The 16 free-energy barriers to a first reaction on metals were 26% off, mostly too low, which misses (rev-vdW-DF2 was 26% off, mostly too low, and misses). The 14 free-energy barriers to a layer's decomposition on metals were 51% off, mostly too high, which misses, and is no better than guessing one value for all (rev-vdW-DF2 was 50% off, and misses). The worst was four times too high, in a perfect layer that left its fragments no free site, and 3 more layers gave no value. The 10 chances that a precursor reacts at a collision were 4.2 decades off, too high in 8, which misses, and is no better than guessing one value for all (rev-vdW-DF2 was 4.0 decades off, too high in 8, and misses). About half of those references are our estimates from the dose that saturates a face, whereas the calculation is for its best site. The 12 chances that H₂ or CH₄ reacts at a collision with a metal were 1.6 decades off, too high in 12, which passes (rev-vdW-DF2 was 1.0 decades off, too high in 10, and passes). The 43 full layers' densities were 27% off, which misses. On metals the outcome was right for 42 of 43 molecules that react on heating, and 18 of 27 that leave whole, which misses. Another 5 of its slowest cases hadn't ended. No rate was checked for a precursor of Mo, Ru or Hf, on a native oxide, or for any precursor on a layer.", "In r²SCAN+rVV10, 39 bound states moved by 0.02 eV on average (1% of the binding), and by 0.2 eV at most. The tops of 34 fastest reactions moved by 0.11 eV (11% of the barrier): four were lower by 0.1 to 0.5 eV, and three were higher, the worst by 0.8 and 1.2 eV. Once a slower reaction's top fell by 0.5 eV, which made it the fastest. Both searches share their potentials and their rules for sites, so they can miss the same path.", "Outside the rates, energies are electronic ones, extrapolated to no smearing, with no zero-point, thermal or entropy terms and no spin–orbit coupling. They hold for this slab and coverage, and the slab's size wasn't varied for this case.", "The face is one ideal slab, without steps, defects or impurities other than any that its description names, and it carries one such molecule in each cell.", "These are calculated steps on ideal slabs, and no forecast of whether or where a film grows, even where the methods agree. A rule that we built on such steps called 22 of 50 published cases of selective deposition rightly (44%), where always saying “no selectivity” gets 25.", "The Si₂N₂O slab isn't in its lowest form. The values here count from the slab as it was prepared, unless they say otherwise."], "doubts": ["This is one patch of 1.2 nm² of one glass, whose sites differ from each other and from other patches'. Its top has tetrahedra that share an edge, which may be unusually reactive.", "Some of these results are doubtful; see the notes after them."], "binding": {"value": {"quantity": "adsorption energy, which is negative where it binds. With its sign turned it's the barrier to desorption, if none lies in the way of adsorption", "eV": {"r²SCAN+rVV10": -0.75, "HSE06-D3(BJ)": -0.83, "optB88-vdW": -0.81, "rev-vdW-DF2": -0.63, "ωB97M-V": -0.68}, "agreement": "The slab's 5 methods with dispersion agree on the sign, and span 0.20 eV, or 27% of r²SCAN+rVV10's value."}, "relaxed_poses_above_the_lowest_in_r²SCAN+rVV10_eV": "0.00, 0.28, 0.28, 0.29, 0.31, 0.31, 0.40. These are the relaxations' own energies, before any search for a lower magnetic state.", "held_by": "1 bond between its Ge and the face's O and 4 hydrogen bonds between its Cl and the face's H", "shortest_distances_Å": {"its Ge to the face's O": 1.76, "its Cl to the face's H": 2.22}, "its_most_stretched_bond": "Ge–Cl, by 15%", "states": {"the surface alone": {"bonded_neighbours_Å": {"Si75": "O104 1.64, N79 1.69, N70 1.75, N59 1.79", "O104": "H105 0.96, Si75 1.64"}, "bader_charges_e": {"Si75": 3.24, "O104": -1.45}, "gap_eV": {"r²SCAN+rVV10": 4.45, "HSE06-D3(BJ)": 5.21}, "band_edges_from_the_vacuum_eV": {"r²SCAN+rVV10": {"highest_filled": -5.58, "lowest_empty": -1.13}, "HSE06-D3(BJ)": {"highest_filled": -6.24, "lowest_empty": -1.03}}, "dipole_e_Å": -0.1}, "the free molecule": {"bonded_neighbours_Å": {"Ge116": "Cl120 2.11, Cl117 2.11, Cl119 2.11, Cl118 2.11"}, "bader_charges_e": {"Ge116": 1.98}, "homo_lumo_gap_eV": {"r²SCAN+rVV10": 5.29, "HSE06-D3(BJ)": 6.33}}, "the bound molecule": {"bonded_neighbours_Å": {"Si75": "O104 1.63, N79 1.68, N70 1.76, N59 1.80", "O104": "Si75 1.63, Ge116 1.76", "Ge116": "O104 1.76, Cl119 2.16, Cl117 2.18, Cl120 2.30, Cl118 2.43"}, "bader_charges_e": {"Si75": 3.25, "O104": -1.48, "Ge116": 2.11, "sum over the atoms from the gas": -0.21}, "gap_eV": {"r²SCAN+rVV10": 3.19, "HSE06-D3(BJ)": 4.21}, "dipole_e_Å": -0.81}}, "vibrations": {"method": "r²SCAN+rVV10, harmonic, with imaginary wavenumbers written as negative", "moving_atoms": "H3Cl4GeNO", "zero_point_energy_less_the_reactants_eV": 0.09, "wavenumbers_per_cm": [3342, 3258, 3110, 1630, 1580, 1406, 936, 897, 860, 532, 512, 413, 359, 291, 282, 274, 241, 221, 211, 198, 193, 185, 167, 114, 98, 82, 67, 62, 44, 29]}, "positions_Å": "N59 6.63 9.32 13.42; N70 6.91 6.46 14.30; Si75 6.42 8.10 14.72; N79 4.75 8.18 14.92; O104 7.32 8.56 16.00; Ge116 7.00 8.45 17.72; Cl117 8.52 7.33 18.81; Cl118 5.83 6.35 17.40; Cl119 5.19 9.25 18.57; Cl120 8.11 10.42 18.10"}, "reactions": [{"sort": "exchange of its Cl with the face's N–H", "equation": "N–H* + GeCl₄ → N–GeCl₃* + HCl", "reacting_bonds": {"where_the_path's_search_began": "at an NH₂ bonded to one Si, with the proton brought to an NH₂ bonded to one Si", "bonds_to_form": ["Ge116–N113"], "bonds_to_break": ["N113–H114", "Ge116–Cl118"], "pairs_that_the_search_drew_together": ["H114–Cl118", "H114–N106"]}, "outcome": "Three saddles were found on the path.", "values": [{"quantity": "barrier, from the bound molecule to the highest saddle", "eV": {"r²SCAN+rVV10": 0.71, "HSE06-D3(BJ)": 0.71, "optB88-vdW": 0.71, "rev-vdW-DF2": 0.69, "ωB97M-V": 0.74}, "agreement": "The slab's 5 methods with dispersion span 0.05 eV, or 7% of r²SCAN+rVV10's value."}, {"quantity": "energy of the highest saddle, from the reactants apart", "eV": {"r²SCAN+rVV10": -0.03, "HSE06-D3(BJ)": -0.12, "optB88-vdW": -0.1, "rev-vdW-DF2": 0.06, "ωB97M-V": 0.06}, "agreement": "The slab's 5 methods with dispersion disagree on the sign, and span 0.18 eV."}, {"quantity": "reaction energy with all the products on the surface, from the reactants apart", "eV": {"r²SCAN+rVV10": -0.37, "HSE06-D3(BJ)": -0.51, "optB88-vdW": -0.45, "rev-vdW-DF2": -0.28, "ωB97M-V": -0.41}, "agreement": "The slab's 5 methods with dispersion agree on the sign, and span 0.23 eV, or 62% of r²SCAN+rVV10's value."}, {"quantity": "reaction energy with the by-product in the gas, from the reactants apart", "eV": {"r²SCAN+rVV10": 0.04, "HSE06-D3(BJ)": -0.08, "optB88-vdW": -0.01, "rev-vdW-DF2": 0.11, "ωB97M-V": -0.03}, "agreement": "The slab's 5 methods with dispersion disagree on the sign, and span 0.19 eV, about a value near zero."}, {"quantity": "desorption energy of the by-product, which includes the surface's relaxation afterwards, with no barrier searched for", "eV": {"r²SCAN+rVV10": 0.42, "HSE06-D3(BJ)": 0.43, "optB88-vdW": 0.44, "rev-vdW-DF2": 0.39, "ωB97M-V": 0.37}, "agreement": "The slab's 5 methods with dispersion agree on the sign, and span 0.07 eV, or 17% of r²SCAN+rVV10's value."}], "notes": ["Where two minima follow each other on the path, the saddle between them wasn't located. They can differ in conformation or in bonding."], "states": [{"state": "the path's start", "is": "a minimum", "energy_eV": -0.44, "lengths_Å": {"Ge116–N113": 4.02, "N113–H114": 1.01, "Ge116–Cl118": 2.12, "H114–Cl118": 3.04, "H114–N106": 4.53}, "bonded_neighbours_Å": {"N106": "H107 1.01, H108 1.01, Si76 1.70", "N113": "H115 1.01, H114 1.01, Si84 1.71", "H114": "N113 1.01", "Ge116": "Cl117 2.11, Cl120 2.11, Cl118 2.12, Cl119 2.12", "Cl118": "Ge116 2.12"}, "bader_charges_e": {"N106": -1.6, "N113": -1.58, "H114": 0.4, "Ge116": 1.95, "Cl118": -0.51, "sum over the atoms from the gas": -0.01}, "gap_eV": {"r²SCAN+rVV10": 2.39, "HSE06-D3(BJ)": 3.42}, "dipole_e_Å": -0.14}, {"state": "saddle 1", "is": "a saddle", "energy_eV": -0.13, "lengths_Å": {"Ge116–N113": 2.24, "N113–H114": 1.02, "Ge116–Cl118": 2.19, "H114–Cl118": 2.62, "H114–N106": 3.1}, "angles_deg": {"H114–N113–Ge116": 99, "Cl118–Ge116–N113": 82}, "imaginary_wavenumber_per_cm": 53, "bonded_neighbours_Å": {"N106": "H107 1.01, H108 1.01, Si76 1.70", "N113": "H114 1.02, H115 1.02, Si84 1.79, Ge116 2.24", "H114": "N113 1.02", "Ge116": "Cl119 2.16, Cl117 2.16, Cl118 2.19, Cl120 2.19, N113 2.24", "Cl118": "Ge116 2.19"}, "bader_charges_e": {"N106": -1.59, "N113": -1.49, "H114": 0.4, "Ge116": 1.99, "Cl118": -0.54}, "gap_eV": {"r²SCAN+rVV10": 2.71, "HSE06-D3(BJ)": 3.74}, "dipole_e_Å": -0.7}, {"state": "intermediate 1", "is": "a minimum", "energy_eV": -0.32, "lengths_Å": {"Ge116–N113": 2.12, "N113–H114": 1.02, "Ge116–Cl118": 2.21, "H114–Cl118": 2.66, "H114–N106": 2.46}}, {"state": "intermediate 2", "is": "a minimum", "energy_eV": -0.36, "lengths_Å": {"Ge116–N113": 2.01, "N113–H114": 1.03, "Ge116–Cl118": 2.29, "H114–Cl118": 2.54, "H114–N106": 2.42}}, {"state": "saddle 2", "is": "a saddle", "energy_eV": -0.03, "lengths_Å": {"Ge116–N113": 1.92, "N113–H114": 1.05, "Ge116–Cl118": 3.01, "H114–Cl118": 2.06, "H114–N106": 2.62}, "angles_deg": {"H114–N113–Ge116": 100, "Cl118–Ge116–N113": 69}, "imaginary_wavenumber_per_cm": 116, "bonded_neighbours_Å": {"N106": "H108 1.01, H107 1.02, Si76 1.67", "N113": "H115 1.03, H114 1.05, Si84 1.84, Ge116 1.92", "H114": "N113 1.05", "Ge116": "N113 1.92, Cl117 2.10, Cl120 2.11, Cl119 2.15", "Cl118": "none"}, "bader_charges_e": {"N106": -1.67, "N113": -1.52, "H114": 0.49, "Ge116": 2.02, "Cl118": -0.74}, "gap_eV": {"r²SCAN+rVV10": 2.4, "HSE06-D3(BJ)": 3.46}, "dipole_e_Å": -0.45}, {"state": "intermediate 3", "is": "a minimum", "energy_eV": -0.15, "lengths_Å": {"Ge116–N113": 1.9, "N113–H114": 1.11, "Ge116–Cl118": 3.69, "H114–Cl118": 1.87, "H114–N106": 3.0}}, {"state": "saddle 3", "is": "a saddle", "energy_eV": -0.07, "lengths_Å": {"Ge116–N113": 1.85, "N113–H114": 1.42, "Ge116–Cl118": 3.62, "H114–Cl118": 1.48, "H114–N106": 3.04}, "angles_deg": {"H114–N113–Ge116": 100, "Cl118–Ge116–N113": 53}, "imaginary_wavenumber_per_cm": 318, "bonded_neighbours_Å": {"N106": "H107 1.01, H108 1.01, Si76 1.68", "N113": "H115 1.02, Si84 1.79, Ge116 1.85", "H114": "Cl118 1.48", "Ge116": "N113 1.85, Cl117 2.11, Cl120 2.11, Cl119 2.12", "Cl118": "H114 1.48"}, "bader_charges_e": {"N106": -1.66, "N113": -1.6, "H114": 0.44, "Ge116": 2.02, "Cl118": -0.56}, "gap_eV": {"r²SCAN+rVV10": 2.77, "HSE06-D3(BJ)": 3.82}, "dipole_e_Å": -0.32}, {"state": "the path's end", "is": "a minimum", "energy_eV": -0.37, "lengths_Å": {"Ge116–N113": 1.78, "N113–H114": 4.1, "Ge116–Cl118": 4.32, "H114–Cl118": 1.31, "H114–N106": 4.0}, "bonded_neighbours_Å": {"N106": "H108 1.01, H107 1.01, Si76 1.69", "N113": "H115 1.02, Si84 1.72, Ge116 1.78", "H114": "Cl118 1.31", "Ge116": "N113 1.78, Cl117 2.11, Cl119 2.13, Cl120 2.16", "Cl118": "H114 1.31"}, "bader_charges_e": {"N106": -1.63, "N113": -1.72, "H114": 0.39, "Ge116": 2.05, "Cl118": -0.41}, "gap_eV": {"r²SCAN+rVV10": 3.09, "HSE06-D3(BJ)": 4.12}, "dipole_e_Å": -0.42}, {"state": "the surface after the step", "is": "a minimum", "lengths_Å": {"Ge116–N113": 1.78}, "bonded_neighbours_Å": {"N106": "H107 1.01, H108 1.01, Si76 1.70", "N113": "H115 1.02, Si84 1.72, Ge116 1.78", "Ge116": "N113 1.78, Cl117 2.12, Cl119 2.13, Cl120 2.16"}, "bader_charges_e": {"N106": -1.59, "N113": -1.72, "Ge116": 2.05}, "gap_eV": {"r²SCAN+rVV10": 3.0, "HSE06-D3(BJ)": 4.04}, "band_edges_from_the_vacuum_eV": {"r²SCAN+rVV10": {"highest_filled": -5.86, "lowest_empty": -2.86}, "HSE06-D3(BJ)": {"highest_filled": -6.52, "lowest_empty": -2.48}}, "dipole_e_Å": -0.27}, {"state": "the leaving gas", "is": "a molecule of HCl", "lengths_Å": {"H114–Cl118": 1.28}, "bonded_neighbours_Å": {"H114": "Cl118 1.28", "Cl118": "H114 1.28"}, "bader_charges_e": {"H114": 0.29, "Cl118": -0.29}, "homo_lumo_gap_eV": {"r²SCAN+rVV10": 7.77, "HSE06-D3(BJ)": 8.29}}], "vibrations_at_its_top": {"method": "r²SCAN+rVV10, harmonic, with imaginary wavenumbers written as negative", "moving_atoms": "H3Cl4GeN", "zero_point_energy_less_the_reactants_eV": 0.03, "wavenumbers_per_cm": [3383, 3230, 2939, 1506, 1178, 1122, 844, 692, 644, 566, 506, 461, 418, 394, 244, 199, 194, 162, 148, 113, 94, 89, 76, 64, 40, 27, -115]}, "positions_Å": {"saddle 2": "Si76 7.69 5.10 14.98; Si84 6.01 2.39 15.23; N106 7.96 5.38 16.61; H107 8.45 4.73 17.21; H108 8.12 6.35 16.86; N113 6.13 2.51 17.07; H114 6.99 3.06 17.32; H115 5.31 3.04 17.38; Ge116 6.32 1.05 18.30; Cl117 5.93 1.83 20.22; Cl118 8.80 2.76 18.27; Cl119 4.59 -0.08 17.71; Cl120 7.87 -0.37 18.22", "the surface after the step": "Si76 7.69 5.06 14.96; Si84 6.03 2.39 15.31; N106 8.02 5.23 16.62; H107 8.71 4.61 17.04; H108 8.21 6.19 16.90; N113 6.29 2.43 17.01; H115 6.53 3.34 17.42; Ge116 6.15 1.11 18.19; Cl117 5.72 1.85 20.13; Cl119 4.69 -0.31 17.55; Cl120 7.95 -0.06 18.35"}}, {"sort": "exchange of its Cl with the face's O–H", "equation": "O–H* + GeCl₄ → O–GeCl₃* + HCl", "reacting_bonds": {"where_the_path's_search_began": "at an OH bonded to one Si, with the proton brought to an NH₂ bonded to one Si", "bonds_to_form": ["Ge116–O104"], "bonds_to_break": ["O104–H105", "Ge116–Cl118"], "pairs_that_the_search_drew_together": ["H105–Cl118", "H105–N106"]}, "outcome": "Three saddles were found on the path.", "values": [{"quantity": "barrier, from the bound molecule to the highest later saddle", "eV": {"r²SCAN+rVV10": 0.5, "HSE06-D3(BJ)": 0.49, "optB88-vdW": 0.5, "rev-vdW-DF2": 0.5, "ωB97M-V": 0.54}, "agreement": "The slab's 5 methods with dispersion span 0.05 eV, or 10% of r²SCAN+rVV10's value."}, {"quantity": "energy of the highest later saddle, from the reactants apart", "eV": {"r²SCAN+rVV10": -0.24, "HSE06-D3(BJ)": -0.34, "optB88-vdW": -0.31, "rev-vdW-DF2": -0.13, "ωB97M-V": -0.14}, "agreement": "The slab's 5 methods with dispersion agree on the sign, and span 0.21 eV, or 88% of r²SCAN+rVV10's value."}, {"quantity": "energy of an earlier saddle, which the molecule crosses as it binds, from the reactants apart", "eV": {"r²SCAN+rVV10": 0.05, "HSE06-D3(BJ)": 0.04, "optB88-vdW": -0.06, "rev-vdW-DF2": 0.09, "ωB97M-V": 0.18}, "agreement": "The slab's 5 methods with dispersion disagree on the sign, and span 0.24 eV, about a value near zero."}, {"quantity": "reaction energy with all the products on the surface, from the reactants apart", "eV": {"r²SCAN+rVV10": -0.56, "HSE06-D3(BJ)": -0.69, "optB88-vdW": -0.62, "rev-vdW-DF2": -0.42, "ωB97M-V": -0.51}, "agreement": "The slab's 5 methods with dispersion agree on the sign, and span 0.27 eV, or 48% of r²SCAN+rVV10's value."}, {"quantity": "reaction energy with the by-product in the gas, from the reactants apart", "eV": {"r²SCAN+rVV10": -0.11, "HSE06-D3(BJ)": -0.23, "optB88-vdW": -0.18, "rev-vdW-DF2": -0.02, "ωB97M-V": -0.18}, "agreement": "The slab's 5 methods with dispersion agree on the sign, and span 0.21 eV, or 191% of r²SCAN+rVV10's value."}, {"quantity": "desorption energy of the by-product, which includes the surface's relaxation afterwards, with no barrier searched for", "eV": {"r²SCAN+rVV10": 0.45, "HSE06-D3(BJ)": 0.46, "optB88-vdW": 0.44, "rev-vdW-DF2": 0.4, "ωB97M-V": 0.34}, "agreement": "The slab's 5 methods with dispersion agree on the sign, and span 0.12 eV, or 27% of r²SCAN+rVV10's value."}], "notes": ["Where two minima follow each other on the path, the saddle between them wasn't located. They can differ in conformation or in bonding."], "states": [{"state": "saddle 2", "is": "a saddle", "energy_eV": -0.24, "lengths_Å": {"Ge116–O104": 1.74, "O104–H105": 3.26, "Ge116–Cl118": 3.03, "H105–Cl118": 1.53, "H105–N106": 1.32}, "angles_deg": {"H105–O104–Ge116": 87, "Cl118–Ge116–O104": 77}, "imaginary_wavenumber_per_cm": 200, "bonded_neighbours_Å": {"O104": "Si75 1.64, Ge116 1.74", "H105": "N106 1.32, Cl118 1.53", "N106": "H107 1.02, H108 1.02, H105 1.32, Si76 1.76", "Ge116": "O104 1.74, Cl117 2.12, Cl120 2.13, Cl119 2.19", "Cl118": "H105 1.53"}, "bader_charges_e": {"O104": -1.46, "H105": 0.47, "N106": -1.52, "Ge116": 2.13, "Cl118": -0.62}, "gap_eV": {"r²SCAN+rVV10": 3.15, "HSE06-D3(BJ)": 4.2}, "dipole_e_Å": -0.75}, {"state": "the path's end", "is": "a minimum", "energy_eV": -0.56, "lengths_Å": {"Ge116–O104": 1.73, "O104–H105": 3.31, "Ge116–Cl118": 3.47, "H105–Cl118": 1.82, "H105–N106": 1.11}, "bonded_neighbours_Å": {"O104": "Si75 1.64, Ge116 1.73", "H105": "N106 1.11", "N106": "H108 1.02, H107 1.03, H105 1.11, Si76 1.80", "Ge116": "O104 1.73, Cl120 2.12, Cl117 2.12, Cl119 2.15", "Cl118": "none"}, "bader_charges_e": {"O104": -1.46, "H105": 0.51, "N106": -1.47, "Ge116": 2.15, "Cl118": -0.74}, "gap_eV": {"r²SCAN+rVV10": 3.09, "HSE06-D3(BJ)": 4.14}, "dipole_e_Å": -0.59}, {"state": "the surface after the step", "is": "a minimum", "lengths_Å": {"Ge116–O104": 1.72}, "bonded_neighbours_Å": {"O104": "Si75 1.66, Ge116 1.72", "N106": "H108 1.01, H107 1.01, Si76 1.68", "Ge116": "O104 1.72, Cl120 2.12, Cl117 2.12, Cl119 2.14"}, "bader_charges_e": {"O104": -1.44, "N106": -1.61, "Ge116": 2.13}, "gap_eV": {"r²SCAN+rVV10": 2.85, "HSE06-D3(BJ)": 3.89}, "band_edges_from_the_vacuum_eV": {"r²SCAN+rVV10": {"highest_filled": -5.84, "lowest_empty": -2.99}, "HSE06-D3(BJ)": {"highest_filled": -6.49, "lowest_empty": -2.61}}, "dipole_e_Å": -0.26}], "notes_on_the_results": {"doubts": ["The bound molecule, or a like form of it, lies on its path, past a saddle at +0.05 eV in r²SCAN+rVV10. That saddle counts in the rate from the gas and in desorption, though another way in might be lower. The top that is given is the highest after it, and its vibrations are estimated.", "At its path's end the HCl has given its proton to another atom, so its desorption energy includes its forming again."]}}], "rates": {"about": "Rates are by transition-state theory, from each named method's energies on r²SCAN+rVV10's structures, with a value for each temperature. The spread is the range of the methods' logarithms. rev-vdW-DF2 and optB88-vdW are close kin, so their agreement shows little. Gases are ideal, with their translation, rigid rotation, symmetry number and spin. Calculated vibrations are r²SCAN+rVV10's harmonic ones, of the whole molecule and of the surface's light atoms that it engages. A small imaginary one counts as real, and any under 50 cm⁻¹ is raised to that. Estimated vibrations come from a rule of ours, which turns a gas's rigid motions into soft vibrations and is fitted to calculated ones, so their prefactors are only typical ones. On 919 calculated states, most of them outside that fit, it misses the free energy's thermal part by 12% on average (about 13-fold in a rate at 280 °C), and by far more with bulky ligands, so it's shifted to match a like calculated state where there is one. Every site is taken to cover 0.2 nm², to match the calculated one, to ignore its neighbours and to trap each molecule that strikes it while it's empty. Desorption follows from that by detailed balance. Where an earlier saddle lies between the gas and the bound molecule, desorption has to cross that too. “At once” marks a constant over kT/h, about 10¹³ s⁻¹, where this theory fails and no spread is given. A reaction's rate is how fast an unreacted site is converted for good, if that were its only reaction. A product can fall back until its by-product leaves, or until a further step uses it up, which is assumed to take a second. Only the time that a site spends unreacted is counted, so a rate can exceed that step's. The rate includes the wait for a molecule, so it can't exceed the collisions, and methods that all reach that limit may still differ on the barrier. Tunnelling, other conformers and a weakly bound molecule's free gliding are left out, so the spread isn't the whole error. These are single steps on an ideal face, and not rates of growth.", "celsius": [150, 250, 350, 450], "gas_pressure_Pa": 10, "log10_collisions_with_a_site_per_second": [4.2, 4.2, 4.2, 4.1], "the_whole_molecule": {"vibrations": "calculated", "entropy_of_adsorption_J_per_mol_K_at_250_C_and_1_bar": -184, "desorption": {"log10_prefactor_per_second_at_250_C": 12.6, "arrhenius_activation_energy_eV_at_250_C": {"r²SCAN+rVV10": 0.69, "rev-vdW-DF2": 0.61, "optB88-vdW": 0.64, "HSE06-D3(BJ)": 0.76, "ωB97M-V": 0.76}, "log10_rate_constant_per_second": {"r²SCAN+rVV10": [4.4, 6.0, 7.0, 7.8], "rev-vdW-DF2": [5.3, 6.7, 7.7, 8.3], "optB88-vdW": [4.9, 6.4, 7.4, 8.1], "HSE06-D3(BJ)": [3.5, 5.2, 6.4, 7.3], "ωB97M-V": [3.6, 5.3, 6.5, 7.3], "spread": [1.8, 1.5, 1.3, 1.0]}}, "log10_share_of_sites_taken_if_it_did_not_react": {"r²SCAN+rVV10": [-6.0, -7.5, -8.4, -9.1], "rev-vdW-DF2": [-7.5, -8.6, -9.4, -10.0], "optB88-vdW": [-5.3, -6.9, -7.9, -8.7], "HSE06-D3(BJ)": [-5.0, -6.6, -7.7, -8.5], "ωB97M-V": [-6.8, -8.1, -9.0, -9.6], "spread": [2.5, 2.0, 1.7, 1.5]}}, "reactions": [{"equation": "N–H* + GeCl₄ → N–GeCl₃* + HCl", "vibrations": "calculated", "over_its_transition_state_from_the_bound_molecule": {"log10_prefactor_per_second_at_250_C": 12.7, "arrhenius_activation_energy_eV_at_250_C": {"r²SCAN+rVV10": 0.66, "rev-vdW-DF2": 0.64, "optB88-vdW": 0.66, "HSE06-D3(BJ)": 0.66, "ωB97M-V": 0.69}, "log10_rate_constant_per_second": {"r²SCAN+rVV10": [4.8, 6.3, 7.3, 8.1], "rev-vdW-DF2": [5.1, 6.5, 7.5, 8.2], "optB88-vdW": [4.8, 6.3, 7.3, 8.1], "HSE06-D3(BJ)": [4.8, 6.3, 7.3, 8.1], "ωB97M-V": [4.4, 6.0, 7.1, 7.9], "spread": [0.7, 0.5, 0.4, 0.3]}}, "log10_reverse_rate_constant_per_second": {"r²SCAN+rVV10": [6.4, 7.3, 8.0, 8.4], "rev-vdW-DF2": [6.4, 7.3, 8.0, 8.4], "optB88-vdW": [6.4, 7.3, 7.9, 8.4], "HSE06-D3(BJ)": [5.9, 6.9, 7.6, 8.1], "ωB97M-V": [4.9, 6.1, 6.9, 7.5], "spread": [1.5, 1.2, 1.1, 0.9]}, "desorption_of_its_by_product": {"log10_prefactor_per_second_at_250_C": 15.1, "arrhenius_activation_energy_eV_at_250_C": {"r²SCAN+rVV10": 0.34, "rev-vdW-DF2": 0.31, "optB88-vdW": 0.36, "HSE06-D3(BJ)": 0.35, "ωB97M-V": 0.3}, "log10_rate_constant_per_second": {"r²SCAN+rVV10": [11.0, 11.8, 12.4, 12.7], "rev-vdW-DF2": [11.4, 12.1, 12.6, 12.9], "optB88-vdW": [10.8, 11.6, 12.2, 12.6], "HSE06-D3(BJ)": [10.9, 11.7, 12.2, 12.6], "ωB97M-V": [11.6, 12.3, 12.7, 13.0], "spread": [0.8, 0.7, 0.5, 0.4]}}, "log10_chance_that_a_colliding_molecule_reacts_before_it_leaves": {"r²SCAN+rVV10": [-5.5, -5.4, -5.3, -5.2], "rev-vdW-DF2": [-6.6, -6.3, -6.1, -5.9], "optB88-vdW": [-4.7, -4.7, -4.8, -4.7], "HSE06-D3(BJ)": [-4.4, -4.5, -4.6, -4.6], "ωB97M-V": [-6.6, -6.3, -6.0, -5.9], "spread": [2.2, 1.8, 1.5, 1.3]}, "log10_rate_per_site_per_second_if_it_were_the_only_reaction": {"r²SCAN+rVV10": [-1.2, -1.2, -1.1, -1.1], "rev-vdW-DF2": [-2.4, -2.1, -1.9, -1.8], "optB88-vdW": [-0.4, -0.5, -0.6, -0.6], "HSE06-D3(BJ)": [-0.2, -0.3, -0.4, -0.5], "ωB97M-V": [-2.3, -2.1, -1.9, -1.7], "spread": [2.2, 1.8, 1.5, 1.3]}}, {"equation": "O–H* + GeCl₄ → O–GeCl₃* + HCl", "vibrations": "calculated and estimated", "over_its_transition_state_from_the_bound_molecule": {"log10_prefactor_per_second_at_250_C": 13.5, "log10_rate_constant_per_second": {"r²SCAN+rVV10": [7.0, 8.2, 9.0, 9.7], "rev-vdW-DF2": [7.0, 8.2, 9.1, 9.7], "optB88-vdW": [7.0, 8.2, 9.0, 9.7], "HSE06-D3(BJ)": [7.1, 8.3, 9.2, 9.8], "ωB97M-V": [6.5, 7.8, 8.7, 9.4], "spread": [0.6, 0.5, 0.5, 0.4]}}, "log10_rate_per_site_per_second_if_it_were_the_only_reaction": {"r²SCAN+rVV10": [-1.6, -1.5, -1.4, -1.3], "rev-vdW-DF2": [-2.1, -1.9, -1.8, -1.7], "optB88-vdW": [-0.3, -0.5, -0.6, -0.6], "HSE06-D3(BJ)": [-1.5, -1.4, -1.3, -1.3], "ωB97M-V": [-3.2, -2.8, -2.5, -2.3], "spread": [2.9, 2.3, 1.9, 1.7]}}]}, "notes_on_the_results": {"doubts": ["One of the face's protons moved to, or well towards, another atom under the bound molecule. The binding includes that, and no barrier to it was searched for."]}, "run_times": ["placing of the adsorbate's starts, by geometry alone: 3 s on 4 vCPUs (AMD EPYC).", "relaxations with a learned potential, and not DFT, 2 runs (120 atoms): 1 to 30 s each on one shared H100.", "anneals by molecular dynamics, and relaxations with a learned potential, and not DFT, 3 runs (118 to 120 atoms): 45 to 63 s each on one shared H100.", "search for poses with the learned potential PET-MAD-S 1.6.0 and D3 (120 atoms): 1,304 s on 16 vCPUs (AMD EPYC).", "r²SCAN+rVV10 relaxation, with the learned potential PET-MAD choosing the steps, 15 runs (115 to 120 atoms): 38 to 253 s each on 16 vCPUs (AMD EPYC, Intel Xeon).", "r²SCAN+rVV10 single point, with a search for lower electronic states, 26 runs (115 to 120 atoms): 38 to 173 s each on 16 vCPUs (AMD EPYC, Intel Xeon).", "r²SCAN+rVV10 relaxation of a molecule in the DFT code, with the learned potential PET-MAD choosing the steps, 3 runs (2 to 5 atoms): 34 to 48 s each on 8 vCPUs (Intel Xeon).", "r²SCAN+rVV10 single point of a molecule in the DFT code, with a search for lower electronic states, 3 runs (2 to 5 atoms): 33 to 64 s each on 8 vCPUs (Intel Xeon).", "search for the step's paths with the learned potential PET-MAD and D3(BJ), 2 runs (120 atoms): 2,916 to 3,335 s each on 16 vCPUs (AMD EPYC, Intel Xeon).", "first guesses at the step's saddles with the learned potential PET-MAD and D3(BJ), 2 runs (120 atoms): 491 to 610 s each on 16 vCPUs (AMD EPYC).", "searches for saddles and their ends with a learned potential, and not DFT, 6 runs (120 atoms): 21 to 491 s each on one shared H100.", "turning groups about their bonds, with no energies, 2 runs: 2 s each on 4 vCPUs (Intel Xeon).", "checks of the proposed structures with the learned potential PET-MAD and D3(BJ), 2 runs (120 atoms): 430 to 2,288 s each on 8 vCPUs (AMD EPYC).", "r²SCAN+rVV10 search for saddles and their ends in the DFT code, with the learned potential PET-MAD choosing the steps, 2 runs (120 atoms): 1,342 to 2,438 s each on 32 vCPUs (AMD EPYC, Intel Xeon).", "rev-vdW-DF2 single point of a molecule in the DFT code, with a search for lower electronic states, 3 runs (2 to 5 atoms): 37 to 48 s each on 8 vCPUs (Intel Xeon).", "optB88-vdW single point of a molecule in the DFT code, with a search for lower electronic states, 3 runs (2 to 5 atoms): 20 to 34 s each on 8 vCPUs (AMD EPYC, Intel Xeon).", "HSE06-D3(BJ) single point of a molecule in the DFT code, with a search for lower electronic states, 3 runs (2 to 5 atoms): 26 to 33 s each on 8 vCPUs (AMD EPYC, Intel Xeon).", "ωB97M-V single point of a molecule in the DFT code, with a search for lower electronic states, 3 runs (2 to 5 atoms): 102 to 297 s each on 8 vCPUs (Intel Xeon).", "rev-vdW-DF2 single point, with a search for lower electronic states, 2 runs (115 to 120 atoms): 25 to 47 s each on 16 vCPUs (AMD EPYC).", "optB88-vdW single point, with a search for lower electronic states, 2 runs (115 to 120 atoms): 29 to 142 s each on 16 vCPUs (AMD EPYC, Intel Xeon).", "HSE06-D3(BJ) single point, with a search for lower electronic states (115 atoms): 16 s on one H200.", "ωB97M-V single point, with a search for lower electronic states (115 atoms): 33 s on one H200.", "rev-vdW-DF2 single points on 6 structures in the DFT code, with a search for lower electronic states (120 atoms): 201 s on 16 vCPUs (AMD EPYC).", "optB88-vdW single points on 6 structures in the DFT code, with a search for lower electronic states (120 atoms): 253 s on 16 vCPUs (AMD EPYC).", "HSE06-D3(BJ) single points on 6 structures in the DFT code, with a search for lower electronic states (120 atoms): 1,021 s on 16 vCPUs (AMD EPYC).", "ωB97M-V single points on 6 structures in the DFT code, with a search for lower electronic states (120 atoms): 5,430 s on 16 vCPUs (Intel Xeon).", "rev-vdW-DF2 single points on 7 structures in the DFT code, with a search for lower electronic states (120 atoms): 793 s on 16 vCPUs (Intel Xeon).", "optB88-vdW single points on 7 structures in the DFT code, with a search for lower electronic states (120 atoms): 220 s on 16 vCPUs (AMD EPYC).", "HSE06-D3(BJ) single points on 7 structures in the DFT code, with a search for lower electronic states (120 atoms): 2,222 s on 16 vCPUs (Intel Xeon).", "ωB97M-V single points on 7 structures in the DFT code, with a search for lower electronic states (120 atoms): 6,320 s on 16 vCPUs (Intel Xeon).", "r²SCAN+rVV10 force constants by finite differences in the DFT code, 9 runs (115 to 120 atoms): 201 to 1,607 s each on 16 vCPUs (AMD EPYC, Intel Xeon).", "r²SCAN+rVV10 force constants by finite differences in the DFT code, 2 runs (2 to 5 atoms): 39 to 491 s each on 8 vCPUs (AMD EPYC, Intel Xeon).", "HSE06-D3(BJ) single point, with a search for lower electronic states (120 atoms): 124 s on 16 vCPUs (AMD EPYC).", "ωB97M-V single point, with a search for lower electronic states (120 atoms): 1,535 s on 16 vCPUs (Intel Xeon)."]}